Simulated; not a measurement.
{"formula": "LiBaGdS3", "space_group": "Cmcm", "property": "electric field gradients and quadrupole couplings", "method": {"name": "r²SCAN", "program": "dft", "known_error": "In our tests on 74 crystals, none a known magnet or with a U, 83 quadrupole couplings lay typically 10% from the measured ones, but small ones can be far off, and in four salts with nearly degenerate d orbitals Fe's Mössbauer splittings were mostly 1.6 to 3 times too large."}, "notes": ["The gradients are for atoms at rest. Vzz is the tensor's principal value of largest size. A coupling is the size of eQVzz/h, for the isotope's tabulated quadrupole moment Q (Stone, IAEA, INDC(NDS)-0833, 2021). A site's number counts its element's sites in the structure's order.", "Spin–orbit coupling is left out, which can move the gradients at and beside Gd. In our tests it moved some heavy elements' by next to nothing, and Bi's in Bi₂Se₃ by over half.", "The gradient at Gd is less sure than the known error says: in our tests on three metals, Gd's was 0.4 to 1.6 times the measured one.", "The gradients are those of the magnetic state, whose order, uneven filling of the orbitals or slight distortion can give a site a gradient or an asymmetry that the structure's symmetry forbids. Where it makes a site's atoms differ, the largest is given. An NQR line leaves out the hyperfine field of that order, which would split it.", "The remaining notes are on the crystal's structure and ground state.", "The gap in r²SCAN is typically 20 to 30% too narrow, by our tests.", "r²SCAN can choose the wrong magnetic order, or give one to a crystal that really has none."], "structure": {"cell": {"a": 4.123, "b": 13.523, "c": 10.394}, "sites": [["Li", "4c", 0, 0.4711, 0.25], ["Ba", "4c", 0, 0.7452, 0.25], ["Gd", "4a", 0, 0, 0], ["S", "4c", 0, 0.0669, 0.25], ["S", "8f", 0, 0.3693, 0.0632]], "relaxed_in": "r²SCAN", "starting_structure": "a calculated one from the Open Quantum Materials Database"}, "values": {"sites": {"Li": {"Vzz_1e21_V_per_m2": -0.043, "asymmetry": 0.18, "Vzz_axis": "along c", "isotope": "7Li", "quadrupole_coupling_size_MHz": 0.041, "highest_NQR_line_MHz": 0.021}, "Ba": {"Vzz_1e21_V_per_m2": 1.19, "asymmetry": 0.56, "isotope": "137Ba", "quadrupole_coupling_size_MHz": 6.8, "highest_NQR_line_MHz": 3.57}, "Gd": {"Vzz_1e21_V_per_m2": 3.97, "asymmetry": 0.53, "isotope": "155Gd", "quadrupole_coupling_size_MHz": 122, "highest_NQR_line_MHz": 63.7}, "S1": {"Vzz_1e21_V_per_m2": -1.03, "asymmetry": 0.23, "isotope": "33S", "quadrupole_coupling_size_MHz": 1.73, "highest_NQR_line_MHz": 0.872}, "S2": {"Vzz_1e21_V_per_m2": -0.51, "asymmetry": 0.52, "isotope": "33S", "quadrupole_coupling_size_MHz": 0.856, "highest_NQR_line_MHz": 0.447}}}, "ground_state": {"method": "r²SCAN", "program": "dft", "energy_above_hull_meV_per_atom": 0, "magnetic_order": "antiferromagnetic"}, "notes_on_the_results": {"notes": ["The remaining notes are on the crystal's structure and ground state.", "The crystal's relaxation began in space group Pnma with 24 atoms in the primitive cell, and ended within 0.03 Å of the higher symmetry of space group Cmcm."]}, "run_times": {"this_property": ["r²SCAN single point with electric field gradients (48 atoms, 36 k-points, spin-polarised): 1.9 min on 16 vCPUs (Intel Xeon)."]}}